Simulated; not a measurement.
{"formula": "Zr2PtAl3", "space_group": "P6_3/mmc", "property": "plasma frequency and Fermi velocity", "method": {"name": "r²SCAN", "program": "The DFT code and BoltzTraP2 26.3.1", "known_error": "In our tests on 28 metals, its plasma frequencies missed the measured ones by 13% in the median and were mostly too high, most of all in the magnets Fe and FeSn, at 1.7 and 2.6 times the measured."}, "notes": ["BoltzTraP2 interpolated the bands from 1560 irreducible k-points. The sums over the Fermi surface are at 300 K, without spin–orbit coupling. The plasma frequency is Drude's, unscreened. All electrons are taken to have one mean free path λ, which isn't calculated. Correlations that make electrons heavier are left out.", "These are the figures of the magnetic order that is given, and can change much with that order."], "caution": "The crystal's structure or ground state is in some doubt; see the notes after the results.", "values": {"plasma_frequency_eV": 2.88, "rms_fermi_velocity_1e5_m_per_s": 3.1, "resistivity_times_mean_free_path_1e-16_ohm_m2": 20.7, "lowest_plasma_frequency_eV": 1.89, "highest_plasma_frequency_eV": 4.21, "resistivity_times_mean_free_path_along_best_axis_1e-16_ohm_m2": 10.8, "resistivity_times_mean_free_path_along_worst_axis_1e-16_ohm_m2": 37.9}, "structure": {"cell": {"a": 5.327, "c": 8.396}, "sites": [["Zr", "4f", "1/3", "2/3", 0.0676], ["Pt", "2a", 0, 0, 0], ["Al", "6h", 0.831, 0.662, 0.25]], "relaxed_in": "r²SCAN", "starting_structure": "a calculated one from the Alexandria database"}, "ground_state": {"method": "r²SCAN", "program": "dft", "energy_above_hull_meV_per_atom": 0, "magnetic_order": "antiferromagnetic"}, "notes_on_the_results": {"notes": ["The plasma frequency is 1.89 eV in the ab plane and 4.21 along c, with a root mean square of 2.88. On their own k-mesh, these sums have 0.57 states per eV and atom at the Fermi level.", "The resistivity times λ is 37.9 × 10⁻¹⁶ Ω m² in the ab plane and 10.8 along c, with a harmonic mean of 20.7.", "The remaining notes are on the crystal's structure and ground state.", "DFT often gives a metal weak moments that the real one lacks, so this one's may not be real.", "In its magnetic order, a distortion shifts atoms by up to 0.01 Å, which is averaged out in the structure that is given."]}, "run_times": {"this_property": ["r²SCAN single point with band energies, 13 runs (24 atoms, 300 k-points, spin-polarised): from 62 s (bands at 45 k-points) to 2.3 min (bands at 320 k-points) on 16 vCPUs (AMD EPYC), summing to 22 min.", "BoltzTraP2, band interpolation and Boltzmann transport, 5 runs (24 atoms): from 4 s (26 bands, 45 irreducible k-points) to 19 s (28 bands, 1,560 irreducible k-points) on 4 vCPUs (AMD EPYC), summing to 38 s.", "Together these used 5.9 vCPU-hours."]}}